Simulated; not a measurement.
{"film": "amorphous In–Zn oxide (In:Zn = 1:5)", "defect": "one added F", "series": "Added F atoms in amorphous In–Zn oxide (In:Zn = 1:5), from site to site", "method": "Plane-wave PAW DFT in our DFT code, at the one k-point (¼, ¼, ¼) and at the film's own fixed lattice. r²SCAN found the structures, with the middle of a smooth cutoff at 330 eV in the searches and then at 540 eV. HSE06, DD-PBE0 and HISS are single points at those structures, at 510 eV. DD-PBE0 has 1/ε∞ = 0.253 of exact exchange, by the film's calculated ε∞, and HISS is a double range-separated hybrid. An even number of electrons was relaxed without spin, and then tested for a lower magnetic state in r²SCAN, but not in the hybrids. \"HSE06, relaxed\" is no single point, but has each structure converged again in HSE06. At each charge DFT relaxed starting structures about the site. Where a first round of those gave a form of the wanted sort, with an even number of electrons, a learned potential proposed more. The lowest form of that sort was taken, which needn't be the lowest in the cell. Where hops were searched, it then settled, step by step, into any lower minimum that it reaches with its charge kept, either over less than 0.2 eV or, if that minimum is no hop away, by a way no higher than its lowest hop. The film wasn't annealed about it. Only the ion F⁻ was searched, between the film's atoms or in the place of an O that it pushes out. The first starts lay within about 3.5 Å of the chosen O, and were followed wherever they relaxed to. A formation energy has the Fermi level at the same method's conduction edge, counts F from ½F₂ at rest, and has Kumagai and Oba's correction for a charge's images. The edges are from a 2×2×2 mesh through Γ. Electrons that spread over more than a quarter of the atoms are the band's, and give no value. Atoms' charges and spins, lengths and harmonic wavenumbers are r²SCAN's, the last with all but the defect's own atoms held. A free energy adds the ideal gases, those atoms' modes and an O₂'s spin states, less the chosen O's three modes for each O of the film that those atoms include or replace, and no other change in the film's vibrations or edges. To see whether the glass itself had relaxed, each of r²SCAN's forms was undone and relaxed, which can miss a gain. A form one hop away wasn't, and may include one. It's the end of a hop that was recorded, and others may end lower. In, Ga and Zn count as bonded to O, F or N within 2.65, 2.35 and 2.5 Å, and to Cl within 0.35 more. Two anions are bonded within 2.1 Å, or 2.3 with Cl. A metal's count of O leaves out an added O₂. Its bond to O is broken or made if it passes that length by 0.15 Å on both sides. Coordinates are in Å from the middle of the defect's anions, or from the O that has most of a lone hole, as are a form's distances to the chosen site and to other forms. The film's change leaves out any atom that is added or taken out, with its bonds.", "film's_making": "The film is modelled by 6 cubic, periodic and stoichiometric cells of 150 atoms, with no surface and no hydrogen of their own. A learned potential cooled each from a melt, at 30 K/ps from 1,900 to 700 K, at no pressure. Most compositions were cooled more slowly, but those like this one then tend to crystallise. 2 more of this film's cells were dropped for beginning to crystallise. r²SCAN relaxed the cells to zero pressure, though a cube keeps a shear stress of about 1 GPa, and aged them: it put a vacancy (neutral, and +2) or a proton at each O, or a hydride beside each metal atom, relaxed, undid that and relaxed again, and kept any form that was over 0.04 eV lower with no O–O or metal–metal bond. A wider search can still find lower ones. A sputtered or ALD film isn't made so, and its structure may differ.", "known_errors": "At 30 sites of ten such defects in three compositions, r²SCAN's search was repeated with up to twice the starts and other random shakes. Of their 55 forms, 51 kept their energy within 0.05 eV. The other four differed by 0.3 to 0.5 eV (20 to 35% of r²SCAN's mean gap), two each way, so a search can miss a lower form. In cells four times as large, relaxed again in r²SCAN at the lower cutoff and with no new search, 55 formation energies moved by 0.13 eV, and 39 levels by 0.12 (root mean squares; both about 9% of that gap). Those of charged added O, of two holes and of two trapped electrons moved by up to 0.5. At the same structures, 16 r²SCAN levels differed in VASP by 0.04 eV, and 47 formation energies by 0.08 (root mean squares; 3 and 6% of that gap).", "lab_check": "No energy or level of this defect in an amorphous film was compared with a measurement, so those and their trends with composition are unchecked. In crystals, the enthalpies of making ZnF₂ and GaF₃ from their metals' oxides and F₂, with O₂ given off, were compared with measured ones, at 298 K and with r²SCAN's harmonic modes. HSE06's were 2.5% off (0.05 eV for each F; a root mean square), within our bar of 0.2 eV, r²SCAN's and DD-PBE0's 3%, and HISS's 6%. HSE06's gap of amorphous InGaZnO₄ is 21% under measured ones, and DD-PBE0's and HISS's are 8 to 9% over.", "cell": {"atoms": "In12 Zn60 O78", "side_Å": 12.31, "film's_density_g/cm³": 5.92}, "site": "cell 1, site 131, an O that was chosen at random, apart from its cell's others", "cell's_gap_eV": {"r²SCAN": 0.92, "HSE06": 2.04, "DD-PBE0": 2.76, "HISS": 2.92, "HSE06, relaxed": 2.07}, "calculated_static_permittivity_in_the_correction": 12.1, "charges": [{"charge": "−1", "starting_structures": "45", "it_is": "a fluoride ion", "its_anions": [{"atom": "F", "its_metals_(and_how_many_O_each_has)": "Zn at 2.12 Å (4 O), Zn at 2.15 Å (3 O), Zn at 2.19 Å (4 O)", "Bader_charge_e": -0.81}], "from_the_chosen_site_Å": 2.23, "film's_change": {"furthest_move": "O by 0.71 Å", "move_over_0.5_Å": "1 O and 1 Zn", "bonds_broken": "1 Zn–O", "bonds_made": "1 In–O"}, "atoms_within_3.5_Å_xyz": "F 0.00 0.00 0.00; Zn 0.16 -1.73 1.22; Zn 1.33 1.12 -1.27; Zn -0.69 -1.29 -1.64; O 1.06 -0.34 2.34; O 1.11 -0.38 -2.40; Zn 2.16 0.85 1.33; O -2.20 0.03 -1.69; O -0.39 -2.82 -0.39; O -0.13 2.34 -1.68; Zn -0.70 2.86 0.08; Zn -0.40 0.71 2.96; O -0.47 2.34 1.93; Zn -3.08 0.98 -0.29; O 2.54 2.07 -0.11; Zn -1.27 1.37 -2.88; O -1.69 -2.22 2.09", "its_own_atoms'_wavenumbers_cm⁻¹": [322, 228, 184], "formation_energy_eV": {"r²SCAN": -3.03, "HSE06": -3.01, "DD-PBE0": -3.34, "HISS": -3.65, "HSE06, relaxed": -3.02}, "of_which_the_images'_correction_in_r²SCAN_eV": 0.11, "to_add_for_a_free_energy_eV": {"against": "1 bar of F₂", "100 °C": 0.31}}], "notes": ["At charge −1, this is the form into which it settled while its hops were searched, 0.04 eV under the first search's lowest in r²SCAN."], "note_on_the_runs": "A run of rough relaxations has up to four, with the time of all and the steps of the longest.", "run_times": ["rough r²SCAN relaxations of a search, in our DFT code, 14 runs (150 to 151 atoms): 62 to 836 s each on 4 vCPUs (AMD EPYC, AMD EPYC 9755, Intel Xeon).", "relaxations with a learned potential, and not DFT (151 atoms): 6 s on one shared H100.", "r²SCAN relaxation and single point, in our DFT code, 3 runs (150 to 151 atoms): 178 to 199 s each on 8 vCPUs (AMD EPYC, AMD EPYC 9755, Intel Xeon 6975P-C).", "single points in HSE06, DD-PBE0, HISS, with the search for lower states, in our DFT code, 2 runs (151 atoms): 35 to 37 s each on one H100.", "HSE06 relaxation and single point, in our DFT code, 2 runs (151 atoms): 20 to 22 s each on one H100.", "r²SCAN force constants by finite differences, in our DFT code, 3 runs (150 to 151 atoms): 160 to 247 s each on 8 vCPUs (AMD EPYC, AMD EPYC 9755, Intel Xeon).", "the molecule F₂ in each method, with its modes, in our DFT code (2 atoms): 143 s on 8 vCPUs (AMD EPYC).", "rough r²SCAN relaxations of a search, in our DFT code (150 atoms): 7 s on one H200.", "r²SCAN relaxation and single point, in our DFT code (150 atoms): 10 s on one H200.", "single points in HSE06, DD-PBE0, HISS, with the search for lower states, in our DFT code (150 atoms): 33 s on one H200.", "HSE06 relaxation and single point, in our DFT code (150 atoms): 16 s on one H200.", "single points in r²SCAN, HSE06, DD-PBE0, HISS, with the search for lower states, in our DFT code (150 atoms): 91 s on one H200.", "single points in HSE06, with the search for lower states, in our DFT code (150 atoms): 30 s on one H200."]}